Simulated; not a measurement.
{"formula": "K2SiF6", "space_group": "Fm-3m", "property": "relaxed structure and formation energy", "method": {"name": "r²SCAN", "program": "dft", "known_error": "On oxides and halides in our tests, it missed measured formation enthalpies by 0.07 eV per atom and volumes by 1% on average. Its competing phases and elements may have used one too. Put on one zero, their energies agreed within 0.13 meV per atom in nine of ten, but about one magnetic run in fifty ended in another state."}, "notes": ["A learned potential took the relaxation's first steps, and DFT finished it. No distortion of lower symmetry was looked for, except any that an order of spins or orbitals brings, so the crystal may be unstable against one.", "The hull is built from a list of measured and predicted phases of these elements, in the same method. Most of those were relaxed by a learned potential and then loosely by DFT, which in a few left the potential's cell as it was.", "The formation energy is relative to bcc K, diamond Si and F₂ molecules.", "The gap of a halide in r²SCAN is typically 25 to 35% too narrow, by our tests."], "structure": {"cell": {"a": 8.041}, "sites": [["K", "8c", 0.25, 0.25, 0.25], ["Si", "4a", 0, 0, 0], ["F", "24e", 0.2109, 0, 0]], "relaxed_in": "r²SCAN", "before_relaxation": {"source": "a measured one from the Crystallography Open Database", "space_group": "Fm-3m", "cell": {"a": 8.134}, "sites": [["K", "8c", 0.25, 0.25, 0.25], ["Si", "4a", 0, 0, 0], ["F", "24e", 0.2068, 0, 0]]}}, "values": {"formation_energy_eV_per_atom": -3.418, "energy_above_hull_meV_per_atom": 0, "cohesive_energy_eV_per_atom": 4.71, "band_gap_eV": 8.59, "gap_is_direct": true, "least_direct_gap_eV": 8.59, "density_g_per_cm3": 2.81, "volume_Å3_per_atom": 14.44, "magnetic_order": "none", "dimensions_of_bonding": 3, "is_polar": false, "nearest_neighbours_Å": {"Si–F": 1.7, "K–F": 2.86}, "neighbours": {"K": "12 F at 2.86 Å [distorted KF₁₂ cuboctahedron]", "Si": "6 F at 1.70 Å [SiF₆ octahedron]", "F": "1 Si at 1.70 Å and 4 K at 2.86 Å"}, "shortest_distances_of_other_pairs_Å": {"K–Si": 3.48}, "lowest_mixture_of_other_formulas": [{"formula": "K3SiF7", "space_group": "P4/mbm", "share_of_atoms": 0.611, "formation_energy_eV_per_atom": -3.329, "structure_is_from": "the Materials Project"}, {"formula": "KSiF5", "space_group": "Imm2", "share_of_atoms": 0.389, "formation_energy_eV_per_atom": -3.37, "structure_is_from": "Alexandria"}], "energy_above_that_mixture_meV_per_atom": -73}, "measured": ["Measured at 298 K: a = 8.134 Å (Göbel et al., Acta Crystallographica B, 2015; COD 2106022). The relaxed volume is 3.4% smaller. In the measured cell, the relaxed fractional coordinates put every atom within 0.04 Å of its measured place.", "The measured optical gap is 9.6 eV, at the exciton peak, at 7.3 K, by luminescence excitation spectroscopy, on a powder, taken here to be of the form with space group Fm-3m (Herm, thesis, 2025).", "The measured highest infrared-active phonon that isn't an LO mode is 722 cm⁻¹, at room temperature, by infrared spectroscopy (Parker et al., Inorganic Chemistry, 2022).", "The measured refractive index is 1.34, for visible light (assessed by Fleischer et al., U.S. Geological Survey Bulletin 1627, 1984).", "Measured: density 2.66 g/cm³ (cubic).", "Measured: density 2.668 g/cm³ (hieratite, observed).", "Measured: formation enthalpy -2956 kJ/mol (298 K).", "Measured: formation enthalpy -2956 kJ/mol (298.15 K, National Bureau of Standards evaluated thermochemical data).", "Measured: formation enthalpy -2956 kJ/mol, or -3.4041 eV/atom (298 K).", "Measured: volume 14.95 Å³/atom (298 K, diffraction).", "Measured: volume 14.47 Å³/atom (diffraction).", "Measured: volume 14.99 Å³/atom (diffraction)."], "notes_on_the_results": {"notes": ["Another structure of this formula, a measured one (COD 9010636) in space group P6_3mc, is level with the crystal, and its volume is about 5% smaller.", "The relaxed crystal is itself among the listed phases, one from the Materials Project, and the Materials Project or the COD lists a sample in its space group.", "No moments survive from a start with parallel spins.", "The band gap is direct, at Γ."]}, "run_times": {"relaxation_and_ground_state": ["r²SCAN single point, 2 runs (9 atoms): 5 s (7×7×7 k-mesh) and 6 s (4×4×4 k-mesh, spin-polarised) on 4 vCPUs (AMD EPYC).", "r²SCAN relaxation (9 atoms, 4×4×4 k-mesh, 3 steps): 6 s on 4 vCPUs (AMD EPYC).", "r²SCAN single point with band energies, 2 runs (9 atoms, 4×4×4 k-mesh): 4 s (bands at 2 k-points) and 5 s (bands at 32 k-points) on 4 vCPUs (AMD EPYC).", "Together these used 1.7 vCPU-minutes."]}}